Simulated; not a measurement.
{"formula": "Ba4SnBi4", "space_group": "P4_2/nmc", "property": "relaxed structure and formation energy", "method": {"name": "r²SCAN+rVV10", "program": "dft"}, "notes": ["A learned potential took the relaxation's first steps, and DFT finished it. No distortion of lower symmetry was looked for, except any that an order of spins or orbitals brings, so the crystal may be unstable against one.", "The values with spin–orbit coupling rest on a further run, with no atom moved. All the others leave it out.", "The hull is built from a list of measured and predicted phases of these elements, in the same method. Most of those were relaxed by a learned potential and then loosely by DFT, which in a few left the potential's cell as it was.", "Without spin–orbit coupling, which lowers free atoms of Tl, Pb, Bi and Po, the cohesive energy is too high.", "The formation energy is relative to bcc Ba, grey Sn and rhombohedral Bi.", "Our list of phases has no other structure of this formula, so none was compared."], "caution": "Some of these results are doubtful; see the notes after them.", "structure": {"origin_choice": 2, "cell": {"a": 10.207, "c": 7.41}, "sites": [["Ba", "8g", 0.25, 0.0133, 0.5548], ["Sn", "2a", 0.75, 0.25, 0.75], ["Bi", "8g", 0.25, 0.5106, 0.0348]], "relaxed_in": "r²SCAN+rVV10", "before_relaxation": {"source": "a calculated one from the Alexandria database", "space_group": "P4_2/nmc", "origin_choice": 2, "cell": {"a": 10.331, "c": 7.522}, "sites": [["Ba", "8g", 0.25, 0.0123, 0.5553], ["Sn", "2a", 0.75, 0.25, 0.75], ["Bi", "8g", 0.25, 0.5096, 0.0341]]}}, "values": {"formation_energy_eV_per_atom": -0.958, "energy_above_hull_meV_per_atom": 41, "cohesive_energy_eV_per_atom": 3.46, "band_gap_eV": 0.0, "states_at_fermi_level_per_eV_per_atom": 0.08, "unenhanced_sommerfeld_coefficient_mJ_per_K2_per_mol_of_atoms": 0.19, "density_g_per_cm3": 6.47, "volume_Å3_per_atom": 42.89, "magnetic_order": "none", "formation_energy_with_spin_orbit_eV_per_atom": -0.965, "band_gap_with_spin_orbit_eV": 0.0, "states_at_fermi_level_with_spin_orbit_per_eV_per_atom": 0.13, "dimensions_of_bonding": 3, "is_polar": false, "nearest_neighbours_Å": {"Sn–Bi": 2.92, "Ba–Sn": 3.51}, "neighbours": {"Ba": "1 Sn at 3.51 Å and 6 Bi at 3.57 to 3.86 Å", "Sn": "4 Bi at 2.92 Å and 4 Ba at 3.51 Å", "Bi": "1 Sn at 2.92 Å and 6 Ba at 3.57 to 3.86 Å"}, "lowest_mixture_of_other_formulas": [{"formula": "Ba11Bi10", "space_group": "Immm", "share_of_atoms": 0.449, "formation_energy_eV_per_atom": -1.142, "structure_is_by_analogy": true}, {"formula": "Ba2Bi3", "space_group": "Immm", "share_of_atoms": 0.385, "formation_energy_eV_per_atom": -0.952, "structure_is_from": "the Materials Project"}, {"formula": "BaSn2", "space_group": "P-3m1", "share_of_atoms": 0.167, "formation_energy_eV_per_atom": -0.726, "structure_is_from": "the Materials Project"}], "energy_above_that_mixture_meV_per_atom": 41}, "notes_on_the_results": {"notes": ["The states at the Fermi level are averaged over about 0.1 eV. Its bands overlap so little that this average may be what gives it most of them, so they and the Sommerfeld coefficient are only rough.", "No moments survive from a start with parallel spins.", "It has no gap, as the valence and conduction bands overlap, by at least 0.04 eV.", "With spin–orbit coupling it has no gap, as the valence and conduction bands overlap by at least 0.03 eV. Without it there is none, as they overlap by at least 0.04 eV. The two overlaps come from different k-points, so a change in them needn't all be the coupling's.", "Its bands, in r²SCAN+rVV10, touch or overlap only slightly, and that functional can close a real gap."], "on_the_method": {"known_error": "On compounds with a large volume per atom in our tests, it missed measured formation enthalpies by 0.06 eV per atom and volumes by 1.7% on average. Its competing phases and elements may have used any of our builds. Put on one zero, their energies agreed within 0.13 meV per atom in nine of ten, but about one magnetic run in fifty ended in another state."}}, "run_times": {"relaxation_and_ground_state": ["The learned potential PET-MAD, first guess at the structure, which DFT may not use (18 atoms): 12 s on 4 vCPUs (Intel Xeon).", "r²SCAN+rVV10 single point, 2 runs (18 atoms, spin-polarised): 10 s (3×3×3 k-mesh) and 12 s (54 k-points, light settings) on 16 vCPUs (AMD EPYC).", "r²SCAN+rVV10 single point (18 atoms, 54 k-points, light settings): 28 s on 4 vCPUs (Intel Xeon).", "r²SCAN+rVV10 relaxation, 2 runs (18 atoms): 16 s (54 k-points, 6 steps) and 23 s (175 k-points, 2 steps) on 16 vCPUs.", "r²SCAN+rVV10 single point with band energies, 4 runs (18 atoms, 72 k-points): from 15 s (bands at 25 k-points) to 77 s (bands at 129 k-points) on 16 vCPUs, summing to 2.3 min.", "r²SCAN+rVV10 single point with density of states (18 atoms, 36 k-points, 288-point k-mesh for the density of states): 21 s on 16 vCPUs (AMD EPYC).", "r²SCAN+rVV10+SOC single point with density of states (18 atoms, 36 k-points, 288-point k-mesh for the density of states): 55 s on 16 vCPUs (AMD EPYC).", "r²SCAN+rVV10+SOC single point with band energies (18 atoms, 36 k-points, bands at 11 k-points): 27 s on 16 vCPUs (AMD EPYC).", "Together these used 84 vCPU-minutes."]}}